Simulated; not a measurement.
{"formula": "CoO", "space_group": "R-3m", "property": "relaxed structure and ground state", "method": {"name": "BLYP", "program": "dft", "in_general": "The crystal is relaxed with density functional theory in a plane-wave PAW code, using BLYP, a GGA functional, with spin. DFT starts from a learned potential's guess (PET-MAD or PET-OMat) where that lies near the starting structure, and from the starting structure too where the guess goes far. A few collinear magnetic orders are tried wherever a moment survives, and the relaxation keeps the starting symmetry unless such an order lowers it. All this is at 0 K, for perfectly ordered crystals, without zero-point energy, spin–orbit coupling, a Hubbard U or long-range dispersion forces.", "caveats": ["The ground state's runs didn't search the filling of the open d or f shell, so a state of lower energy, perhaps with a gap, may have been missed."]}, "structure": {"cell": {"a": 2.904, "c": 7.967}, "sites": [["Co", "3a", 0, 0, 0], ["O", "3b", 0, 0, 0.5]], "relaxed_in": "BLYP", "starting_structure": "a measured one from the Crystallography Open Database", "before_relaxation": {"space_group": "Fm-3m", "cell": {"a": 4.263}, "sites": [["Co", "4a", 0, 0, 0], ["O", "4b", 0.5, 0.5, 0.5]]}}, "values": {"volume_Å3_per_atom": 9.69, "density_g_per_cm3": 6.42, "formation_energy_eV_per_atom": -0.705, "band_gap_eV": 0.0, "magnetic_order": "antiferromagnetic", "net_spin_moment_μB_per_formula_unit": 0.0, "largest_atomic_spin_moment_μB": 2.36}, "measured": ["Measured at an unlisted temperature, in space group Fm-3m: a = 4.263 Å (Sasaki et al., Proceedings of the Japan Academy Series B, 1979; COD 1533087). The relaxed volume is 0.1% larger. The relaxed crystal is less symmetric than the measured one: its cell's shape differs by strains of up to 7.6%."], "notes_on_the_results": {"notes": ["Relaxed CoO: space group R-3m, 2 atoms in the primitive cell, 9.69 Å³ per atom, 6.42 g/cm³", "The crystal began in space group Fm-3m with 2 atoms in the primitive cell, and lost some of that symmetry.", "Neighbours: Co has 6 O at 2.14 Å [CoO₆ octahedron, angles 86 to 94°]. O has 6 Co at 2.14 Å. The shortest Co–Co distance is 2.90 Å.", "Formation energy: −0.705 eV per atom, from ferromagnetic hcp Co (space group P6_3/mmc) and O₂ molecules.", "Magnetism: antiferromagnetic, with no net moment. Spins are parallel out to 2.90 Å, and opposed in all of the Co–Co pairs at 3.14 Å and in all at 4.28 Å. The spins form alternating (001) layers, 2.7 Å apart. In the usual cubic axes of the undistorted crystal, they are (111) layers. The pairs that O bridges at over 140° are Co–O–Co at 4.28 Å (180°), all opposed. The moments within atomic spheres, whose radii are about 0.4 of each atom's shortest bond and so grow with it, are Co ±2.36 μB.", "This is the lowest state found from 14 collinear starts. On the structure to which parallel spins first relaxed, rougher runs with fewer k-points give the states these energies in meV per Co, by the share of Co–Co pairs that are opposed: this order (half at 3.05 Å and all at 4.31 Å), −162; 1/3 at 3.05 Å and 1/3 at 4.31 Å, −20; 2/3 at 3.05 Å and 1/3 at 4.31 Å, −4.3; parallel, 0. With each relaxed and with the full k-points, this state lies 179 meV per Co below parallel spins. The list leaves out further states, from +43 up.", "Parallel spins gain 15.2 meV per Co on leaving the crystal's symmetry, under which the electrons share a degenerate level's orbitals equally. That comes from filling some of those orbitals rather than others, together with the distortion, and mostly from the filling if the atoms hardly move. The comparison of the orders allows for it.", "Band gap (BLYP): none, so it is a metal. The density of states at the Fermi level, averaged over about 0.1 eV, is 1.21 per eV per atom."]}, "run_times": {"this_calculation": ["BLYP single point, 22 runs: from 1 s (2 atoms, 432 k-points, spin-polarised) to 8 s (4 atoms, 512 k-points, spin-polarised, light settings) on 4 vCPUs (Intel Xeon), summing to 73 s.", "BLYP relaxation, 6 runs (spin-polarised): from 13 s (2 atoms, 22×22×22 k-mesh, 4 steps) to 3.2 min (2 atoms, 17×17×17 k-mesh, 8 steps) on 4 vCPUs (Intel Xeon), summing to 7.2 min.", "BLYP relaxation, 3 runs (spin-polarised): from 67 s (4 atoms, 6,250 k-points, 4 steps) to 81 s (2 atoms, 22×22×22 k-mesh, 6 steps) on 16 vCPUs (Intel Xeon), summing to 3.7 min.", "BLYP single point with band energies (4 atoms, 6,250 k-points, bands at 582 k-points, spin-polarised): 11 s on 16 vCPUs (Intel Xeon).", "Together these used 97 vCPU-minutes."]}}